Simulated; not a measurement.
{"formula": "LiCaAlF6", "space_group": "P-31c", "property": "relaxed structure and ground state", "method": {"name": "rVV10", "program": "VASP 6.6.1", "in_general": "The crystal is relaxed with density functional theory in VASP, a plane-wave PAW code, using rVV10, a nonlocal van der Waals functional, with spin. DFT starts from a learned potential's guess (PET-MAD or PET-OMat) where that lies near the starting structure, and from the starting structure too where the guess goes far. A few collinear magnetic orders are tried wherever a moment survives, and the relaxation keeps the starting symmetry unless such an order lowers it. All this is at 0 K, for perfectly ordered crystals, without zero-point energy, spin–orbit coupling or a Hubbard U. VASP gives the energies, forces and stresses, and our own optimiser moves the atoms and the cell, with the stress corrected for the finite cutoff."}, "values": {"volume_Å3_per_atom": 11.79, "density_g_per_cm3": 2.94, "formation_energy_eV_per_atom": -3.74, "band_gap_eV": 7.46, "least_direct_gap_eV": 7.5, "magnetic_order": "none"}, "structure": {"cell": {"a": 5.037, "c": 9.66}, "sites": [["Li", "2c", "1/3", "2/3", 0.25], ["Ca", "2b", 0, 0, 0], ["Al", "2d", "2/3", "1/3", 0.25], ["F", "12i", 0.0267, 0.3746, 0.6421]], "relaxed_in": "rVV10", "starting_structure": "a measured one from the Crystallography Open Database", "before_relaxation": {"space_group": "P-31c", "cell": {"a": 5.007, "c": 9.642}, "sites": [["Li", "2c", "1/3", "2/3", 0.25], ["Ca", "2b", 0, 0, 0], ["Al", "2d", "2/3", "1/3", 0.25], ["F", "12i", 0.0311, 0.3769, 0.6434]]}}, "measured": ["Measured at an unlisted temperature: a = 5.007 Å and c = 9.642 Å (Crystallography Reports 38, 446, 1993; COD 9012618). The relaxed volume is 1.4% larger. In the measured cell, the relaxed fractional coordinates put every atom within 0.03 Å of its measured place."], "notes_on_the_results": {"notes": ["Relaxed LiCaAlF₆: space group P-31c, 18 atoms in the primitive cell, 11.79 Å³ per atom, 2.94 g/cm³", "Neighbours: Li has 6 F at 2.01 Å [LiF₆ octahedron, angles 77 to 96°]. Ca has 6 F at 2.28 Å [CaF₆ octahedron]. Al has 6 F at 1.83 Å [AlF₆ octahedron]. F has 1 Al at 1.83 Å, 1 Li at 2.01 Å and 1 Ca at 2.28 Å. The shortest Li–Al distance is 2.91 Å, Li–Ca 3.78 Å and Ca–Al 3.78 Å.", "Formation energy: −3.740 eV per atom, from bcc Li (space group Im-3m), fcc Ca (space group Fm-3m), fcc Al (space group Fm-3m) and F₂ molecules.", "Magnetism: no moments survive from a start with parallel spins.", "Band gap (rVV10): 7.46 eV, indirect, from a point near k = (0.25, 0.17, 0) to Γ. The least direct gap is 7.50 eV, at Γ. Here k is in the reciprocal axes of the conventional cell."]}, "run_times": {"this_calculation": ["VASP, rVV10 single point, 2 runs (18 atoms): 42 s (32 k-points, spin-polarised, light settings) and 63 s (108 k-points) on 32 vCPUs.", "The learned potential PET-OMat, finite-difference Hessian to precondition DFT's relaxation (18 atoms): 11 s on 4 vCPUs (AMD EPYC).", "VASP, rVV10 relaxation (18 atoms, 32 k-points, 3 steps): 1.7 min on 32 vCPUs (Intel Xeon).", "VASP, rVV10 single point with band energies (18 atoms, 48 k-points, bands at 76 k-points): 2.0 min on 32 vCPUs (Intel Xeon).", "Together these used 2.9 vCPU-hours."]}}